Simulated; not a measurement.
{"fragment": "F", "formula": "F", "covered_by": "F*, 18 in the cell, or 16.7 a nm²", "face": "RuAl(100)", "about": "Part of a network of reactions for the thermal atomic layer deposition of RuAl on itself. The slab was cut from the crystal at rev-vdW-DF2's lattice (a = 2.993 Å), and is 8.8 Å thick, with its lowest 57% of atoms held and Al outermost. In rev-vdW-DF2 it had the lowest surface energy of 8 endings of 5 low-index faces that aren't polar, each in its smallest cell, at chemical potentials midway between those of the film's equilibria with its two neighbouring solids. In rev-vdW-DF2's tests of this slab with Cl, CO and an adatom, a finer k-mesh than the energies' moved an energy of adsorption by up to 0.02 eV (0.9%), a wider cell (where the site was the same) by 0.02 eV (0.9%), and more held layers by 0.02 eV (1.2%), where the percentages are of those energies' mean size.", "method": "Plane-wave PAW DFT in our DFT code. rev-vdW-DF2 made the structures and vibrations, from starts that learned potentials proposed, and r²SCAN+rVV10, optB88-vdW and RPBE are single points on those structures. optB88-vdW is close kin to rev-vdW-DF2, so their agreement shows little. RPBE has no dispersion, so it binds large fragments too weakly, to the slab and to each other. A star marks what is adsorbed. Energies are electronic, with no zero-point energy unless they say so. PET-MAD ran with D3 dispersion. The slab is Al48Ru36, with its lowest 48 atoms held, in a cell of 1.07 nm² by 25 Å, with a dipole correction. Its k-mesh is 2×2 shifted for structures and 3×3 for energies, which are extrapolated from a Gaussian smearing of 0.2 eV. Each energy had a search for lower electronic states. rev-vdW-DF2's also tested for a magnet, and the other methods have spin only where it found one. In a bond or a structure the slab's atoms are marked (s) and the layer's (l), and z is from the slab's highest atom under the layer alone. Atoms count as bonded within 1.22 times the sum of their covalent radii plus 0.1 Å, and hollows of different stacking aren't told apart. Wavenumbers are with the slab held still, so by the reduced mass the stretch of a bond to one of its atoms is too low, by up to about half where that atom is much the lighter. The layer is held still too, so the stretch of a heavy atom's bond to one of its light atoms can be several times too low. The layer's copies are spectators, and whatever the equation names is added to them. Every structure has that same count, which stay whole on the slab but are arranged anew, and its energy is taken against the layer alone, as its own search arranged it, which needn't be the lowest way. What is added can squeeze the spectators into the rest of a small cell, which can cost more than on a wide face at this coverage. Only a metal atom that is added, bare or in a complex, may bond to spectators, and not if one of its ligands is their like. Any other bond to one counts as another species, and so as another step. Whether such a layer would form, or last at a process's temperature, isn't tested here.", "the_layer_alone_in_rev-vdW-DF2": {"copies_by_their_bonds": {"F to 2 Al": 17, "F to 2 Al and 2 Ru": 1}}, "known_errors": ["Against 9 binding energies of H, O and small molecules on Ru, Rh and Ir, derived from measurements, the mean absolute error was 0.33 eV (29% of the mean size) in rev-vdW-DF2, 0.49 (43%) in r²SCAN+rVV10, 0.33 (29%) in optB88-vdW and 0.29 (25%) in RPBE. In rev-vdW-DF2, all of them were too strong. RPBE's error is mostly that of NH₃ and two alkanes, which it binds too weakly or not at all. In rev-vdW-DF2, 7 differences between them of over 0.2 eV (0.61 on average) were 25% off, and 100% had the right sign. So rev-vdW-DF2 missed our pass mark (0.2 eV and 25%, with differences under 50% off and 85% right in sign). Trends between faces are barely tested. No measured case had a halogen, a precursor or a large ligand, or was on Mo or a compound.", "That check is of clean faces. Among spectators only two values were checked, water's binding among O on Ru and CO's barrier to burning among O on Rh (with 0.44 of a layer, against the measured 0.5), and the mean absolute error was 0.18 eV (20% of the mean size) in rev-vdW-DF2, 0.33 (37%) in r²SCAN+rVV10, 0.18 (21%) in optB88-vdW and 0.27 (30%) in RPBE. These are too few for a pass.", "A lower arrangement may exist. A fragment that is no step's reactant has seldom had such a start.", "Of 161 random states and tops on covered faces, a search twice as long from another seed found one lower by over 0.1 eV for 29 (18%), by 1.12 eV at most, and only a higher one for 25. It found one for 1 of the 2 that had none.", "In 14 random cases with no spin in the narrower cells, VASP's r²SCAN+rVV10 gave the saddles' heights over their two ends within 0.008 eV of this program's on average (1.0% of their mean size), and 0.04 eV at worst."], "search": "The learned potential PET-MAD relaxed 68 starts, and then 32 changes to the lowest. Some were set aside, as one of the slab's atoms left its site (29 starts). Another learned potential relaxed the lowest again. DFT relaxed 4 of the proposed structures.", "reaction": "F(g) → F*", "its_energy_eV": {"covered": {"rev-vdW-DF2": -4.49, "r²SCAN+rVV10": -4.65, "optB88-vdW": -4.6, "RPBE": -3.74, "range": "0.91 eV, 21% of their mean size (0.16 eV without RPBE)", "signs": "agree"}, "clean": {"rev-vdW-DF2": -5.93, "r²SCAN+rVV10": -5.72, "optB88-vdW": -5.96, "RPBE": -5.56}}, "rise_from_the_clean_face_eV": {"rev-vdW-DF2": 1.44, "r²SCAN+rVV10": 1.07, "optB88-vdW": 1.37, "RPBE": 1.82, "range": "0.75 eV, 53% of their mean size (0.37 eV without RPBE)", "signs": "agree"}, "in_rev-vdW-DF2": {"bonded": "F to 2 Al", "bonded_on_the_clean_face": "F to 1 Al", "bonds_to_the_slab_Å": {"F1–Al(s)": [1.86, 1.86]}, "bader_charge_e": -0.9, "work_function_eV": {"the_layer_alone": 6.17, "with_it": 5.89}, "wavenumbers_cm-1": "284 293 465", "to_the_nearest_spectators_Å": ["F1–F(l) 2.40", "F1–F(l) 2.40", "F1–F(l) 2.40"], "structure_Å": "F1 0.00 0.00 0.05; Al(s) -1.54 1.02 0.23; Al(s) 1.54 -1.02 0.23; F(l) -0.32 2.10 1.16; F(l) 2.06 0.52 1.16; F(l) 0.32 -2.10 1.16"}, "notes_on_the_results": {"doubts": ["F*, with the layer, moves an atom of the slab by about 1.0 Å, so it doesn't simply lie on the face as that was cut."]}, "run_times": ["a search for a fragment's layers with the learned potential PET-MAD (109 atoms): 2,915 s on 16 vCPUs (AMD EPYC).", "anneals by molecular dynamics, and relaxations with a learned potential, and not DFT (102 atoms): 121 s on one shared H100.", "relaxations with a learned potential, and not DFT, 2 runs (102 to 103 atoms): 2 s each on one shared H100.", "rev-vdW-DF2 relaxation of a slab in our DFT code, 9 runs (102 to 103 atoms): 55 to 186 s each on 16 vCPUs (AMD EPYC, Intel Xeon).", "rev-vdW-DF2 single point on a slab in our DFT code, with a search for lower electronic states, 3 runs (102 to 103 atoms): 28 to 341 s each on 16 vCPUs (AMD EPYC, Intel Xeon).", "a search for a fragment's poses with the learned potential PET-MAD (85 atoms): 49 s on 16 vCPUs (Intel Xeon).", "a search for a fragment's poses among spectators with the learned potential PET-MAD (103 atoms): 320 s on 16 vCPUs (AMD EPYC).", "r²SCAN+rVV10 single point on a slab in our DFT code, with a search for lower electronic states, 2 runs (102 to 103 atoms): 185 to 238 s each on 16 vCPUs (AMD EPYC).", "optB88-vdW single point on a slab in our DFT code, with a search for lower electronic states, 2 runs (102 to 103 atoms): 48 to 54 s each on 16 vCPUs (AMD EPYC).", "RPBE single point on a slab in our DFT code, with a search for lower electronic states, 2 runs (102 to 103 atoms): 37 to 45 s each on 16 vCPUs (AMD EPYC).", "rev-vdW-DF2 force constants of an adsorbate by finite differences in our DFT code (103 atoms): 113 s on 16 vCPUs (Intel Xeon)."]}